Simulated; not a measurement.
{"formula": "C2H9ClFeN3O3S", "space_group": "P-1", "property": "Bader charges", "method": {"name": "r²SCAN+rVV10, with Bader's analysis of the density", "program": "our DFT code", "known_error": "In our tests on over 100 crystals, our DFT code's and VASP's mean charges of an element differed by 0.01 e in the median, and by about 0.3 e at most, in perchlorates, where our DFT code's match a calculation with all the electrons."}, "notes": ["Sites are numbered by element in the order of the structure's list, and are given only where an element's atoms differ by 0.05 e or more.", "A Bader charge is not an oxidation state: in a salt it's usually smaller, and in an alloy it also counts how the atoms share the space.", "Our own script averages the atoms' charges, and gives any maximum of the density on a bond between two like atoms of a non-metal or metalloid to those atoms."], "caution": "The crystal's structure or ground state is in some doubt; see the notes after the results.", "structure": {"cell": {"a": 6.464, "b": 7.87, "c": 9.546, "alpha": 106.98, "beta": 90.64, "gamma": 113.1}, "sites": [["Fe", "2i", 0.0329, 0.3408, 0.4465], ["C", "2i", 0.252, 0.6566, 0.2782], ["C", "2i", 0.3349, 0.8683, 0.2849], ["O", "2i", 0.0891, 0.9011, 0.8472], ["O", "2i", 0.1615, 0.3384, 0.9516], ["O", "2i", 0.2059, 0.1784, 0.6149], ["N", "2i", 0.0451, 0.7891, 0.7281], ["N", "2i", 0.1433, 0.263, 0.555], ["N", "2i", 0.2875, 0.8773, 0.1351], ["H", "2i", 0.0772, 0.5715, 0.2234], ["H", "2i", 0.112, 0.806, 0.0986], ["H", "2i", 0.2654, 0.3127, 0.0088], ["H", "2i", 0.247, 0.9429, 0.3583], ["H", "2i", 0.2573, 0.4363, 0.9094], ["H", "2i", 0.3592, 0.5898, 0.2197], ["H", "2i", 0.3478, 1.0216, 0.1376], ["H", "2i", 0.3644, 0.8098, 0.0566], ["H", "2i", 0.5168, 0.9484, 0.323], ["S", "2i", 0.2708, 0.6382, 0.4639], ["Cl", "2i", 0.4709, 0.6836, 0.8479]], "relaxed_in": "r²SCAN+rVV10", "starting_structure": "a measured one from the Crystallography Open Database"}, "values": {"mean_charges_e": {"Fe": 0.99, "C": 0.11, "O": -0.72, "N": -0.36, "H": 0.33, "S": -0.26, "Cl": -0.75}, "charges_of_unlike_sites_e": {"C1": -0.1, "C2": 0.32, "O1": -0.45, "O2": -1.24, "O3": -0.46, "N1": 0.05, "N2": 0.04, "N3": -1.17, "H1": 0.08, "H2": 0.54, "H3": 0.61, "H4": 0.06, "H5": 0.6, "H6": 0.09, "H7": 0.49, "H8": 0.47, "H9": 0.07}, "mean_basin_volumes_Å3": {"Fe": 11.2, "C": 8.3, "O": 17.3, "N": 13.0, "H": 4.0, "S": 23.8, "Cl": 33.2}}, "ground_state": {"method": "r²SCAN+rVV10", "program": "our DFT code", "energy_above_hull_meV_per_atom": 317, "magnetic_order": "none"}, "notes_on_the_results": {"notes": ["The remaining notes are on the crystal's structure and ground state.", "Its volume ends 6% smaller than in the measured structure from which it began. The calculation leaves out thermal and zero-point expansion.", "In our tests on crystals of molecules, so narrow a gap in r²SCAN+rVV10 was typically 40 to 50% narrower than HSE06's."]}, "run_times": {"this_property": ["Our DFT code, r²SCAN+rVV10 single point with Bader charges (40 atoms, 100 k-points): 27 s on 16 vCPUs (AMD EPYC)."]}}